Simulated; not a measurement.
{"formula": "BaFeRuP2", "space_group": "I-4m2", "property": "magnetic moments under pressure", "method": {"name": "r²SCAN, from cells of slightly less and more volume with the shape and atoms relaxed, at 0 K", "program": "dft", "known_error": "In our tests of r²SCAN on three strongly magnetic metals, the net moment's fall with pressure was within 12% of the measured one in two of them, but three times too small in YFe₂, and in 29 crystals whose d ln m/d ln V was 1 or more, another meta-GGA found no magnetic order in half, and typically differed by a factor of two in the rest."}, "notes": ["The remaining notes are on the crystal's structure and ground state.", "r²SCAN puts the magnetic metals Cr, Fe and Co too low in energy beside many of their compounds, so one that has been made can seem unstable, most of all where that element is among its competing phases.", "r²SCAN can give a metal moments that are too large, or that the real one lacks, and can choose the wrong order."], "values": {"log_moment_slope_with_log_volume": 1.98, "hydrostatic_bulk_modulus_GPa": 78.3}, "structure": {"cell": {"a": 3.921, "c": 12.603}, "sites": [["Ba", "2a", 0, 0, 0], ["Fe", "2c", 0, 0.5, 0.25], ["Ru", "2d", 0, 0.5, 0.75], ["P", "4e", 0, 0, 0.3453]], "relaxed_in": "r²SCAN", "starting_structure": "a calculated one from the Alexandria database"}, "ground_state": {"method": "r²SCAN", "program": "dft", "energy_above_hull_meV_per_atom": 48, "magnetic_order": "antiferromagnetic"}, "notes_on_the_results": {"notes": ["With 2% less and more volume (steps of 0.02 in ln V), and the shape and atoms relaxed, in the same magnetic order, the pressure changes by +1.59 and −1.54 GPa, which is a bulk modulus of 78.3 GPa. Each 1% of volume changes a by 0.31% and c by 0.39%.", "The integral of the spin density's size, which is 0.57 μB per atom, changes by −4.59% when squeezed and by +3.32% when stretched, so d ln m/d ln V is 1.98."]}, "run_times": {"this_property": ["r²SCAN relaxation in a fixed cell, 8 runs (10 atoms, 480 k-points, spin-polarised): from 20 s (2 steps) to 52 s (3 steps) on 16 vCPUs, summing to 3.9 min."]}}